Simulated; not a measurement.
{"formula": "Sr3Pd4Al2", "space_group": "C2/m", "property": "relaxed structure and formation energy", "method": {"name": "r²SCAN", "program": "dft", "known_error": "On alloys and other crystals with few anions or none in our tests, it missed measured formation enthalpies by 0.05 eV per atom and volumes by 1.5% on average. Its competing phases and elements may have used any of our builds. Put on one zero, their energies agreed within 0.13 meV per atom in nine of ten, but about one magnetic run in fifty ended in another state."}, "notes": ["A learned potential took the relaxation's first steps, and DFT finished it. No distortion of lower symmetry was looked for, except any that an order of spins or orbitals brings, so the crystal may be unstable against one.", "The hull is built from a list of measured and predicted phases of these elements, in the same method. Most of those were relaxed by a learned potential and then loosely by DFT, which in a few left the potential's cell as it was.", "In our tests the cohesive energies of 22 transition metals missed by 0.4 eV per atom on average, and a compound carries its elements' errors in proportion.", "The states at the Fermi level are averaged over about 0.1 eV.", "A label such as Sr1 counts that element's sites, in the structure's order.", "The formation energy is relative to fcc Sr (ferromagnetic in r²SCAN, unlike the real metal; the moments lower that metal by about 8 meV per Sr atom), fcc Pd (ferromagnetic in r²SCAN, unlike the real metal; the moments lower that metal by about 10 meV per Pd atom) and fcc Al.", "Our list of phases has no other structure of this formula, so none was compared."], "values": {"formation_energy_eV_per_atom": -0.73, "energy_above_hull_meV_per_atom": 8, "cohesive_energy_eV_per_atom": 3.95, "band_gap_eV": 0.0, "states_at_fermi_level_per_eV_per_atom": 0.45, "unenhanced_sommerfeld_coefficient_mJ_per_K2_per_mol_of_atoms": 1.07, "density_g_per_cm3": 5.82, "volume_Å3_per_atom": 23.55, "magnetic_order": "none", "dimensions_of_bonding": 3, "is_polar": false, "nearest_neighbours_Å": {"Pd–Al": 2.52, "Sr–Pd": 3.12}, "neighbours": {"Sr1": "8 Pd (2 at 3.29, 4 at 3.34 and 2 at 3.52 Å), 6 Al (4 at 3.69 and 2 at 3.72 Å) and 4 Sr at 4.05 Å", "Sr2": "6 Pd at 3.12 to 3.27 Å, 4 Al (1 at 3.46, 1 at 3.57 and 2 at 3.67 Å) and 5 Sr (1 at 3.70, 2 at 3.89 and 2 at 4.05 Å)", "Pd1": "2 Al at 2.60 Å, 2 Pd at 2.78 and 3.05 Å and 6 Sr at 3.21 to 3.52 Å", "Pd2": "3 Al (2 at 2.52 and 1 at 2.59 Å), 3 Pd (2 at 2.75 and 1 at 2.78 Å) and 4 Sr (1 at 3.12, 1 at 3.29 and 2 at 3.34 Å)", "Al": "5 Pd (2 at 2.52, 1 at 2.59 and 2 at 2.60 Å) and 7 Sr at 3.46 to 3.72 Å [icosahedron]"}, "lowest_mixture_of_other_formulas": [{"formula": "Sr2Pd2Al", "space_group": "C2/c", "share_of_atoms": 0.556, "formation_energy_eV_per_atom": -0.692, "structure_is_by_analogy": true}, {"formula": "SrPd3Al2", "space_group": "P6/mmm", "share_of_atoms": 0.333, "formation_energy_eV_per_atom": -0.858, "structure_is_by_analogy": true}, {"formula": "SrPd", "space_group": "Cmcm", "share_of_atoms": 0.111, "formation_energy_eV_per_atom": -0.606, "structure_is_from": "the Materials Project"}], "energy_above_that_mixture_meV_per_atom": 8}, "structure": {"cell": {"a": 11.274, "b": 4.294, "c": 8.918, "beta": 100.87}, "sites": [["Sr", "2a", 0, 0, 0], ["Sr", "4i", 0.3797, 0, 0.6157], ["Pd", "4i", 0.0951, 0, 0.6461], ["Pd", "4i", 0.2701, 0, 0.9117], ["Al", "4i", 0.319, 0, 0.2076]], "relaxed_in": "r²SCAN", "before_relaxation": {"source": "a calculated one from the Alexandria database", "space_group": "C2/m", "cell": {"a": 11.373, "b": 4.288, "c": 8.998, "beta": 100.78}, "sites": [["Sr", "2a", 0, 0, 0], ["Sr", "4i", 0.3793, 0, 0.616], ["Pd", "4i", 0.0943, 0, 0.645], ["Pd", "4i", 0.2723, 0, 0.9117], ["Al", "4i", 0.3214, 0, 0.2092]]}}, "notes_on_the_results": {"notes": ["The Sr₂Pd₂Al in the mixture lies 5 meV per atom below a measured form, which is in space group Fdd2 (COD 1561386).", "The relaxed crystal is itself among the listed phases, one from Alexandria.", "No lower state came from starting with parallel spins."]}, "run_times": {"relaxation_and_ground_state": ["The learned potential PET-MAD, first guess at the structure, which DFT may not use (9 atoms): 11 s on 4 vCPUs (AMD EPYC).", "r²SCAN single point, 2 runs (9 atoms): 10 s (180 k-points, light settings) and 16 s (48 k-points, spin-polarised) on 4 vCPUs (AMD EPYC).", "r²SCAN single point, 3 runs (9 atoms): from 6 s (180 k-points, spin-polarised, light settings) to 11 s (480 k-points) on 16 vCPUs (AMD EPYC), summing to 24 s.", "r²SCAN relaxation (9 atoms, 200 k-points, 5 steps): 11 s on 16 vCPUs (AMD EPYC).", "r²SCAN single point with band energies (9 atoms, 225 k-points, bands at 324 k-points): 19 s on 16 vCPUs (AMD EPYC).", "Together these used 17 vCPU-minutes."]}}